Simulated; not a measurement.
{"formula": "SrCu(OH)4·H2O", "space_group": "P2/c", "property": "relaxed structure and formation energy", "method": {"name": "r²SCAN+U (U = 3 eV on Cu)", "program": "dft", "known_error": "On oxides, oxysalts and halides of mono- and divalent Cu in our tests, each left out of the fit of its elements' energies, it missed measured formation enthalpies by 0.02 eV per atom on average. Its competing phases and elements may have used one too. Put on one zero, their energies agreed within 0.13 meV per atom in nine of ten, but about one magnetic run in fifty ended in another state."}, "notes": ["A learned potential took the relaxation's first steps, and DFT finished it. No distortion of lower symmetry was looked for, except any that an order of spins or orbitals brings, so the crystal may be unstable against one.", "The hull is built from a list of measured and predicted phases of these elements, in the same method. Most of those were relaxed by a learned potential and then loosely by DFT, which in a few left the potential's cell as it was.", "The energies of the metals with a U, and of O₂, F₂ and Cl₂, each have a shift that is fitted to measured formation enthalpies.", "The formation energy leaves out zero-point energy, which matters with so much hydrogen.", "A label such as O1 counts that element's sites, in the structure's order.", "Our list of phases has no other structure of this formula, so none was compared.", "In our tests on ten oxides and oxychlorides of divalent Cu, the gap in r²SCAN with a U missed measured ones by 0.4 eV on average, and was from 1.0 too narrow to 0.4 too wide.", "r²SCAN+U can choose the wrong magnetic order, or give one to a crystal that really has none."], "caution": "Some of these results are doubtful; see the notes after them.", "structure": {"cell": {"a": 5.371, "b": 6.23, "c": 7.908, "beta": 108.05}, "sites": [["Sr", "2e", 0, 0.4512, 0.25], ["Cu", "2a", 0, 0, 0], ["O", "2f", 0.5, 0.6156, 0.25], ["O", "4g", 0.1538, 0.2793, 0.0029], ["O", "4g", 0.2822, 0.1535, 0.4438], ["H", "4g", 0.3416, 0.2679, 0.0311], ["H", "4g", 0.3715, 0.0475, 0.3953], ["H", "4g", 0.433, 0.29, 0.6457]], "relaxed_in": "r²SCAN+U (U = 3 eV on Cu)", "before_relaxation": {"source": "a calculated one from the Materials Project", "space_group": "P2/c", "cell": {"a": 5.467, "b": 6.297, "c": 7.977, "beta": 107.79}, "sites": [["Sr", "2e", 0, 0.4494, 0.25], ["Cu", "2a", 0, 0, 0], ["O", "2f", 0.5, 0.6109, 0.25], ["O", "4g", 0.1514, 0.2782, 0.0002], ["O", "4g", 0.2829, 0.1576, 0.4482], ["H", "4g", 0.337, 0.2636, 0.0243], ["H", "4g", 0.3671, 0.0533, 0.3941], ["H", "4g", 0.4325, 0.2941, 0.6457]]}}, "values": {"formation_energy_eV_per_atom": -1.424, "energy_above_hull_meV_per_atom": 7, "band_gap_eV": 2.48, "gap_is_direct": false, "least_direct_gap_eV": 3.35, "density_g_per_cm3": 3.13, "volume_Å3_per_atom": 9.68, "magnetic_order": "ferromagnetic", "kind_of_order_is_decided_in_this_method": false, "net_moment_μB_per_formula_unit": 1.0, "dimensions_of_bonding": 3, "is_polar": false, "nearest_neighbours_Å": {"O–H": 0.96, "Cu–O": 1.92, "Sr–O": 2.55}, "neighbours": {"Sr": "8 O (2 at 2.55, 4 at 2.58 and 2 at 2.87 Å)", "Cu": "4 O (2 at 1.92 and 2 at 1.96 Å) [CuO₄ square, angles 85 to 95°]", "O1": "2 H at 0.99 Å (107° apart) and 2 Sr at 2.87 Å (Sr–O–Sr 138°)", "O2": "1 H at 0.97 Å, 1 Cu at 1.92 Å and 2 Sr at 2.55 and 2.58 Å", "O3": "1 H at 0.96 Å, 1 Cu at 1.96 Å and 1 Sr at 2.58 Å", "H1": "1 O at 0.97 Å, facing 1 O at 2.09 Å (O–H···O 163°)", "H2": "1 O at 0.96 Å, facing 1 O at 2.28 Å (O–H···O 125°)", "H3": "1 O at 0.99 Å, facing 1 O at 1.77 Å (O–H···O 171°)"}, "shortest_distances_of_other_pairs_Å": {"Sr–Cu": 3.44, "Cu–Cu": 3.95}, "lowest_mixture_of_other_formulas": [{"formula": "Sr2Cu(OH)6", "space_group": "P2_1/c", "share_of_atoms": 0.462, "formation_energy_eV_per_atom": -1.708, "structure_is_from": "the Materials Project"}, {"formula": "Sr(OH)2·8H2O", "space_group": "P4/ncc", "share_of_atoms": 0.446, "formation_energy_eV_per_atom": -1.271, "structure_is_from": "the Materials Project"}, {"formula": "CuO", "space_group": "C2/c", "share_of_atoms": 0.092, "formation_energy_eV_per_atom": -0.813, "structure_is_from": "the Materials Project"}], "energy_above_that_mixture_meV_per_atom": 7}, "notes_on_the_results": {"notes": ["Another state ties with parallel spins, which are shown by convention.", "The lowest orders that were compared lie within 1 meV per magnetic atom of each other, so in this method the crystal would order only below about 10 K, if at all, unless other pairs of spins couple more strongly.", "The formation energy is relative to fcc Sr (ferromagnetic in r²SCAN, unlike the real metal; the moments lower it by about 8 meV per atom), Cu's fitted energy, O₂'s fitted energy and H₂ molecules.", "The relaxed crystal is itself among the listed phases, one from the Materials Project, and the Materials Project or the COD lists a sample in its space group.", "The magnetic order is undecided, since the lowest states are too close to rank with confidence.", "The gap depends on the order: in r²SCAN+U and on the same k-points, another state, with opposed spins and no net moment, has a gap that is 0.13 eV wider.", "Occupations of the d shells' natural orbitals, out of 1 for each spin, with U = 3 eV on Cu: Cu, majority 1.00 × 3, 0.99, 0.98 and minority 1.00 × 3, 0.97, 0.35.", "The electrons with a U may settle in several states, and this is the lowest that a search found in this cell.", "The band gap runs from the top of the valence bands at the zone-boundary point k = (0, 0.5, 0) in the majority spin to the bottom of the conduction bands at the zone-boundary point k = (0.5, 0.5, 0) in the other. The least direct gap within one spin lies at the zone-boundary point k = (0.5, 0.5, 0). Here k is in the reciprocal axes of the conventional cell."]}, "run_times": {"relaxation_and_ground_state": ["The learned potential PET-MAD, first guess at the structure, which DFT may not use (26 atoms): 20 s on 4 vCPUs (AMD EPYC).", "r²SCAN+U single point, 15 runs (spin-polarised): from 8 s (52 atoms, 12 k-points, light settings) to 27 s (52 atoms, 72 k-points) on 16 vCPUs (AMD EPYC), summing to 3.0 min.", "r²SCAN+U single point, 6 runs (26 atoms, 24 k-points, light settings): from 7 s to 14 s (spin-polarised) on 4 vCPUs (AMD EPYC), summing to 69 s.", "r²SCAN+U search for the lowest filling of the orbitals, 2 runs (26 atoms, 12 k-points, spin-polarised, light settings): 12 to 42 s each on 4 vCPUs (AMD EPYC).", "r²SCAN+U relaxation (26 atoms, 40 k-points, spin-polarised, 7 steps): 21 s on 16 vCPUs (AMD EPYC).", "r²SCAN+U single point with band energies, 2 runs (26 atoms, 144 k-points, spin-polarised): 20 s (bands at 30 k-points) and 25 s (bands at 102 k-points) on 16 vCPUs (AMD EPYC).", "Together these used 76 vCPU-minutes."]}}